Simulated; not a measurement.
{"case": "Sb in place of Ge or Si at the interface of Si₀.₇₅Ge₀.₂₅ on Si(110)", "method": "The results below are calculated by density functional theory, and not measured. Each follows the name of its functional. The learned potential PET-MAD relaxed 198 starting structures. From its lowest and displacements of the best, r²SCAN in our DFT code (PAW, 500 eV, Gaussian smearing of 0.1 eV) relaxed 28 to 0.02 eV/Å on a shifted 3×3 k-mesh, and gave the listed sites' values on 7×7. The cell keeps the clean superlattice's size. HSE06, also in our DFT code, ran on the whole cell at r²SCAN's structures. Its value is its difference from r²SCAN on 3×3, added to r²SCAN's. Taking that on 2×2 instead moves the energies and shifts that are given by up to 0.01 eV. Band edges are the bulk crystal's in the same functional, placed in the cell by the potential at its atoms. For the lower density, only each region's lowest site, and any undistorted rival of a distorted one, were relaxed again by r²SCAN in a wider cell, with spin where they had it and values on 3×4. The meshes leave a change of under about 0.03 eV between the densities unresolved. A site has spin only where a moment is given. Nothing has spin–orbit coupling.", "check_against_measurements": "Eight partition energies, of B, P and As between Si or Ge and SiGe and of Be and Zn at junctions on GaAs and InP, were compared with values worked out from measured concentrations, after scaling to the measured alloy where that differed. r²SCAN had the preferred side right in all eight and missed them by 0.05 eV (root mean square), and HSE06 by 0.07 eV, against 0.12 eV for guessing no preference. Arsenic was tested only against Ge, and the values on Si are means over two ordered alloys, of which that with 25% Ge gave P no preference. No measurement tested the segregation energies to the interface itself, the shifts, the offsets, any interstitial, any other dopant or host, or any other sort of junction.", "numerical_checks": "In 13 cases at such junctions, r²SCAN single points in VASP came within 0.02 eV of our DFT code's for one segregation energy each and any shift, and a finer k-mesh moved those by up to 0.02 eV. A longer search found no lower site for that energy. In eight more, with Li, Na, Cu, Br, Tl, Pb, Sc and Cd, r²SCAN in VASP came within 0.03 eV.", "limits": "This is one ordered interface at 0 K, with one dopant atom in each cell. It has no steps, dislocations, vacancies, clusters or second phases, which can dominate a real sample, and nothing tests whether so much of the dopant would dissolve.", "interface": "Calculated figures here are r²SCAN's, unless another method is named. The cell is a coherent (110) superlattice of 27 Å of Si and 27 Å of Si₀.₇₅Ge₀.₂₅, in the diamond structure, at r²SCAN's lattice constant of Si (a = 5.444 Å). The Si₀.₇₅Ge₀.₂₅ is compressed by 0.9% in the plane. The Si₀.₇₅Ge₀.₂₅ is an ordered stand-in for the random alloy, in which every atom has one Ge and three Si neighbours. The atoms and the period were relaxed in r²SCAN from the ideal lattice's sites. No intermixed or stepped interface was tried, and there are no dislocations.", "definitions": "The segregation energy is that of the cell with Sb on the lowest site found at the interface, less that with it on the lowest found in one side's interior, both in place of Ge or Si. It is negative where the dopant prefers the interface, which reaches from about 5.0 Å under the boundary to 3.9 Å over it. The boundary is the height at which Si, below, meets Si₀.₇₅Ge₀.₂₅. The energies in sites count from that lowest site at the interface. Every cell is neutral and has one dopant, so in an interior too the dopants form a sheet. Its carriers can pass to the other side, 1 to 2 nm away, so that reference isn't a bulk crystal's at a set Fermi level. The shift is the rise that the dopant gives to the bands of Si₀.₇₅Ge₀.₂₅ against those of Si, from the electrostatic potential at each side's deep atoms, followed along its slope to the boundary. Only one of the cell's two interfaces is doped. An offset is the edge of Si₀.₇₅Ge₀.₂₅ less that of Si. Sb was also tried as an interstitial, with DFT only where the potential put that near the lowest. Sites that replace different atoms are compared at the chemical potentials that the crystals Si and Si₃Ge set.", "warnings": ["The alloy is one ordered arrangement. In r²SCAN two such alloys on Si departed from a steady trend with Ge by about 0.1 eV in the conduction offset and 0.06 eV in donors' energies, so smaller values needn't have a random alloy's sign."], "dopant_density_in_1e14_per_cm2": 1.19, "segregation_energy_eV": {"from the interior of Si": {"r2SCAN": -0.01, "HSE06": -0.01}, "from the interior of Si₀.₇₅Ge₀.₂₅": {"r2SCAN": 0.0, "HSE06": 0.0}}, "band_offset_shift_eV": {"r2SCAN": null, "HSE06": null}, "lowest_site_at_the_interface": {"relaxed_in": "r2SCAN", "place": "the first atomic layer of Si₀.₇₅Ge₀.₂₅", "sort": "in place of Ge", "height_over_the_boundary_A": 0.9, "neighbours": "3 Si at 2.55 to 2.56 Å and 1 Ge at 2.61 Å", "replaces_atom": 119}, "partition_energy_eV": {"inside Si₀.₇₅Ge₀.₂₅ less inside Si": {"r2SCAN": -0.01, "HSE06": -0.01}}, "band_offsets_eV": {"r2SCAN": {"clean": {"valence": 0.18, "conduction": -0.09}}, "HSE06": {"clean": {"valence": 0.2, "conduction": -0.09}}}, "at_a_lower_density_in_r2SCAN": {"dopant_density_in_1e14_per_cm2": 0.6, "segregation_energy_eV": {"from the interior of Si": -0.02, "from the interior of Si₀.₇₅Ge₀.₂₅": 0.02}, "band_offset_shift_eV": null, "neighbours_at_the_interface": "3 Si at 2.55 to 2.56 Å and 1 Ge at 2.61 Å"}, "sites": [{"relaxed_in": "r2SCAN", "place": "the interior of Si", "sort": "in place of Si", "height_over_the_boundary_A": -14.4, "neighbours": "4 Si at 2.56 to 2.57 Å", "replaces_atom": 49, "counts_as_the_interface": false, "energy_eV": {"r2SCAN": 0.01, "HSE06": 0.01}}, {"relaxed_in": "r2SCAN", "place": "the fifth atomic layer of Si", "sort": "in place of Si", "height_over_the_boundary_A": -8.7, "neighbours": "4 Si at 2.56 Å", "replaces_atom": 73, "counts_as_the_interface": false, "energy_eV": {"r2SCAN": 0.01}}, {"relaxed_in": "r2SCAN", "place": "the third atomic layer of Si", "sort": "in place of Si", "height_over_the_boundary_A": -4.8, "neighbours": "4 Si at 2.56 to 2.57 Å", "replaces_atom": 91, "counts_as_the_interface": true, "energy_eV": {"r2SCAN": 0.01}, "band_offset_shift_eV": {"r2SCAN": null}}, {"relaxed_in": "r2SCAN", "place": "the second atomic layer of Si", "sort": "in place of Si", "height_over_the_boundary_A": -2.9, "neighbours": "4 Si at 2.56 to 2.57 Å", "replaces_atom": 99, "counts_as_the_interface": true, "energy_eV": {"r2SCAN": 0.01}, "band_offset_shift_eV": {"r2SCAN": null}}, {"relaxed_in": "r2SCAN", "place": "the first atomic layer of Si", "sort": "in place of Si", "height_over_the_boundary_A": -1.0, "neighbours": "3 Si at 2.56 Å and 1 Ge at 2.61 Å", "replaces_atom": 105, "counts_as_the_interface": true, "energy_eV": {"r2SCAN": 0.01, "HSE06": 0.01}, "band_offset_shift_eV": {"r2SCAN": null, "HSE06": null}}, {"relaxed_in": "r2SCAN", "place": "the first atomic layer of Si₀.₇₅Ge₀.₂₅", "sort": "in place of Ge", "height_over_the_boundary_A": 0.9, "neighbours": "3 Si at 2.55 to 2.56 Å and 1 Ge at 2.61 Å", "replaces_atom": 119, "counts_as_the_interface": true, "energy_eV": {"r2SCAN": 0.0, "HSE06": 0.0}, "band_offset_shift_eV": {"r2SCAN": null, "HSE06": null}}, {"relaxed_in": "r2SCAN", "place": "the interior of Si₀.₇₅Ge₀.₂₅", "sort": "in place of Ge", "height_over_the_boundary_A": 12.7, "neighbours": "3 Si at 2.55 to 2.56 Å and 1 Ge at 2.61 Å", "replaces_atom": 167, "counts_as_the_interface": false, "energy_eV": {"r2SCAN": 0.0, "HSE06": 0.0}}, {"relaxed_in": "r2SCAN", "place": "the interior of Si₀.₇₅Ge₀.₂₅", "sort": "in place of Si", "height_over_the_boundary_A": 12.7, "neighbours": "3 Si at 2.55 to 2.57 Å and 1 Ge at 2.60 Å", "replaces_atom": 163, "counts_as_the_interface": false, "energy_eV": {"r2SCAN": 0.01}}], "change_in_an_electrons_potential_energy": {"about": "In r²SCAN, with the dopant on that lowest site: the median over the other atoms in slices of 4 Å, against the deep atoms of Si.", "height_over_the_boundary_A": [-25, -21, -17, -13, -10, -6, -2, 2, 6, 10, 14, 18, 21, 25], "eV": [0.04, 0.04, 0.03, 0.01, -0.03, -0.1, -0.25, -0.29, -0.16, -0.06, -0.01, 0.02, 0.03, 0.04]}, "why_null": ["For r²SCAN's shift, HSE06's shift, the lower density's shift and a shift in sites: the doped cell has a partly filled band or bent bands, so that the shift depends on where it's read."], "structures": {"about": "Cartesian positions in Å, both relaxed in r²SCAN. The doped one has the lowest site at the interface, and began from PET-MAD's relaxed structure. Atoms count from 1.", "cell": [[9.4299, 0.0, 0.0], [3.1433, 8.8906, 0.0], [0.0, 0.0, 54.2579]], "boundary_z": 26.69, "clean": ["Si -0.015 0.019 0.723", "Si 6.272 4.464 0.723", "Si 7.082 6.674 0.694", "Si 0.796 2.229 0.694", "Si 7.061 -0.008 0.693", "Si 3.918 4.437 0.693", "Si 3.150 2.212 0.707", "Si 9.436 6.657 0.707", "Si 3.925 7.783 2.631", "Si 7.069 3.338 2.630", "Si 6.284 7.782 2.619", "Si 9.428 3.337 2.619", "Si 6.284 1.113 2.619", "Si 3.141 5.558 2.619", "Si 3.930 1.110 2.634", "Si 10.217 5.555 2.634", "Si 3.139 2.227 4.552", "Si 9.427 6.672 4.551", "Si 7.069 6.668 4.545", "Si 0.782 2.223 4.546", "Si 7.073 0.002 4.546", "Si 3.929 4.448 4.546", "Si 0.000 0.000 4.557", "Si 6.286 4.445 4.557", "Si 3.926 1.113 6.475", "Si 10.213 5.559 6.475", "Si 6.285 7.780 6.472", "Si 9.428 3.336 6.473", "Si 3.928 7.780 6.479", "Si 7.071 3.335 6.480", "Si 6.285 1.113 6.472", "Si 3.141 5.558 6.472", "Si -0.002 0.001 8.402", "Si 6.284 4.447 8.402", "Si 7.071 6.669 8.398", "Si 0.784 2.224 8.399", "Si 7.070 0.001 8.398", "Si 3.926 4.446 8.398", "Si 3.141 2.224 8.400", "Si 9.428 6.669 8.401", "Si 3.927 7.781 10.326", "Si 7.070 3.336 10.326", "Si 6.285 7.781 10.324", "Si 9.428 3.336 10.324", "Si 6.285 1.113 10.324", "Si 3.142 5.558 10.324", "Si 3.928 1.112 10.325", "Si 10.214 5.558 10.325", "Si 3.141 2.223 12.250", "Si 9.428 6.669 12.249", "Si 7.070 6.669 12.249", "Si 0.784 2.224 12.249", "Si 7.070 0.001 12.249", "Si 3.927 4.446 12.249", "Si -0.002 0.001 12.250", "Si 6.284 4.446 12.251", "Si 3.927 1.113 14.175", "Si 10.214 5.558 14.175", "Si 6.285 7.781 14.175", "Si 9.428 3.335 14.175", "Si 3.928 7.780 14.174", "Si 7.071 3.335 14.174", "Si 6.285 1.112 14.175", "Si 3.142 5.558 14.175", "Si -0.001 0.001 16.098", "Si 6.285 4.446 16.099", "Si 7.071 6.669 16.100", "Si 0.784 2.223 16.100", "Si 7.071 0.001 16.101", "Si 3.927 4.447 16.100", "Si 3.142 2.224 16.099", "Si 9.428 6.669 16.100", "Si 3.928 7.780 18.023", "Si 7.071 3.335 18.023", "Si 6.285 7.780 18.025", "Si 9.429 3.335 18.026", "Si 6.285 1.112 18.026", "Si 3.142 5.557 18.027", "Si 3.927 1.113 18.024", "Si 10.214 5.557 18.024", "Si 3.142 2.222 19.949", "Si 9.429 6.668 19.949", "Si 7.071 6.670 19.952", "Si 0.785 2.224 19.952", "Si 7.071 0.000 19.952", "Si 3.929 4.445 19.952", "Si -0.001 0.002 19.945", "Si 6.285 4.447 19.945", "Si 3.930 1.110 21.873", "Si 10.217 5.555 21.873", "Si 6.284 7.779 21.879", "Si 9.427 3.334 21.879", "Si 3.926 7.782 21.868", "Si 7.070 3.336 21.867", "Si 6.287 1.113 21.878", "Si 3.144 5.558 21.877", "Si 0.000 -0.002 23.793", "Si 6.287 4.443 23.793", "Si 7.073 6.667 23.804", "Si 0.787 2.222 23.804", "Si 7.071 0.000 23.804", "Si 3.929 4.446 23.805", "Si 3.141 2.227 23.791", "Si 9.427 6.672 23.791", "Si 3.941 7.763 25.700", "Si 7.084 3.317 25.700", "Si 6.295 7.789 25.729", "Si 9.438 3.343 25.729", "Si 6.274 1.107 25.730", "Si 3.131 5.552 25.730", "Si 3.920 1.123 25.716", "Si 10.207 5.568 25.717", "Si 3.149 2.214 27.658", "Si 9.435 6.659 27.658", "Si 7.085 6.703 27.667", "Si 0.799 2.258 27.667", "Si 7.035 -0.001 27.667", "Si 3.892 4.444 27.667", "Ge -0.014 0.020 27.631", "Ge 6.273 4.465 27.631", "Si 3.937 1.100 29.586", "Si 10.224 5.545 29.586", "Si 6.313 7.774 29.617", "Si 9.456 3.328 29.617", "Ge 3.931 7.776 29.623", "Ge 7.075 3.331 29.623", "Si 6.283 1.084 29.617", "Si 3.139 5.530 29.617", "Si -0.003 0.005 31.581", "Si 6.283 4.451 31.580", "Si 7.046 6.670 31.565", "Si 0.760 2.225 31.566", "Si 7.080 0.026 31.566", "Si 3.936 4.472 31.566", "Ge 3.138 2.232 31.533", "Ge 9.424 6.676 31.532", "Si 3.937 7.769 33.492", "Si 7.080 3.324 33.492", "Si 6.283 7.753 33.515", "Si 9.427 3.308 33.515", "Si 6.313 1.106 33.515", "Si 3.169 5.551 33.515", "Ge 3.934 1.104 33.529", "Ge 10.220 5.550 33.529", "Si 3.139 2.230 35.480", "Si 9.425 6.675 35.481", "Si 7.078 6.693 35.465", "Si 0.792 2.247 35.465", "Si 7.047 0.003 35.465", "Si 3.904 4.448 35.465", "Ge -0.004 0.006 35.440", "Ge 6.283 4.451 35.440", "Si 3.936 1.102 37.393", "Si 10.223 5.547 37.392", "Si 6.312 7.774 37.415", "Si 9.456 3.329 37.414", "Ge 3.933 7.771 37.436", "Ge 7.078 3.326 37.435", "Si 6.283 1.085 37.415", "Si 3.140 5.530 37.415", "Si -0.006 0.008 39.385", "Si 6.281 4.453 39.384", "Si 7.047 6.672 39.365", "Si 0.760 2.227 39.365", "Si 7.077 0.024 39.365", "Si 3.934 4.470 39.365", "Ge 3.139 2.228 39.342", "Ge 9.425 6.673 39.341", "Si 3.935 7.770 41.296", "Si 7.079 3.325 41.295", "Si 6.282 7.753 41.316", "Si 9.426 3.308 41.316", "Si 6.312 1.106 41.315", "Si 3.169 5.552 41.315", "Ge 3.934 1.104 41.338", "Ge 10.220 5.550 41.338", "Si 3.136 2.231 43.287", "Si 9.423 6.676 43.287", "Si 7.076 6.692 43.266", "Si 0.789 2.247 43.266", "Si 7.046 0.004 43.266", "Si 3.903 4.450 43.265", "Ge -0.005 0.005 43.245", "Ge 6.281 4.450 43.244", "Si 3.934 1.103 45.199", "Si 10.221 5.549 45.199", "Si 6.313 7.775 45.215", "Si 9.456 3.330 45.215", "Ge 3.934 7.772 45.240", "Ge 7.077 3.327 45.240", "Si 6.281 1.086 45.216", "Si 3.138 5.531 45.215", "Si -0.008 0.010 47.188", "Si 6.279 4.455 47.188", "Si 7.047 6.672 47.166", "Si 0.760 2.227 47.166", "Si 7.076 0.025 47.165", "Si 3.932 4.470 47.165", "Ge 3.139 2.228 47.151", "Ge 9.426 6.673 47.151", "Si 3.932 7.773 49.100", "Si 7.076 3.328 49.100", "Si 6.279 7.753 49.114", "Si 9.423 3.308 49.114", "Si 6.313 1.108 49.114", "Si 3.170 5.553 49.114", "Ge 3.935 1.102 49.148", "Ge 10.222 5.549 49.149", "Si 3.134 2.234 51.095", "Si 9.420 6.680 51.095", "Si 7.074 6.695 51.063", "Si 0.788 2.250 51.063", "Si 7.045 0.005 51.064", "Si 3.902 4.451 51.064", "Ge -0.003 0.003 51.057", "Ge 6.283 4.449 51.057", "Si 3.921 1.121 53.023", "Si 10.208 5.566 53.023", "Si 6.323 7.781 53.014", "Si 9.467 3.336 53.014", "Ge 3.941 7.761 53.052", "Ge 7.085 3.316 53.051", "Si 6.271 1.078 53.013", "Si 3.128 5.523 53.013"], "doped": ["Si -0.009 0.020 0.703", "Si 6.278 4.465 0.703", "Si 7.087 6.675 0.674", "Si 0.801 2.230 0.674", "Si 7.067 -0.007 0.674", "Si 3.924 4.438 0.674", "Si 3.154 2.214 0.688", "Si 9.441 6.660 0.688", "Si 3.931 7.784 2.609", "Si 7.074 3.339 2.609", "Si 6.290 7.783 2.598", "Si 9.433 3.338 2.598", "Si 6.289 1.115 2.598", "Si 3.146 5.560 2.598", "Si 3.935 1.110 2.611", "Si 10.222 5.555 2.611", "Si 3.145 2.228 4.527", "Si 9.432 6.673 4.527", "Si 7.074 6.669 4.522", "Si 0.788 2.224 4.522", "Si 7.077 0.003 4.522", "Si 3.934 4.449 4.522", "Si 0.004 0.001 4.533", "Si 6.291 4.447 4.533", "Si 3.932 1.114 6.449", "Si 10.219 5.560 6.449", "Si 6.290 7.782 6.447", "Si 9.433 3.337 6.447", "Si 3.933 7.781 6.453", "Si 7.076 3.336 6.454", "Si 6.290 1.114 6.447", "Si 3.146 5.559 6.447", "Si 0.003 0.003 8.374", "Si 6.290 4.448 8.374", "Si 7.077 6.670 8.371", "Si 0.790 2.225 8.371", "Si 7.076 0.002 8.371", "Si 3.932 4.447 8.371", "Si 3.147 2.225 8.372", "Si 9.433 6.670 8.372", "Si 3.933 7.781 10.295", "Si 7.076 3.336 10.296", "Si 6.290 7.782 10.294", "Si 9.433 3.337 10.294", "Si 6.290 1.114 10.294", "Si 3.147 5.559 10.294", "Si 3.933 1.113 10.295", "Si 10.220 5.559 10.295", "Si 3.147 2.225 12.218", "Si 9.433 6.671 12.218", "Si 7.076 6.670 12.217", "Si 0.790 2.224 12.217", "Si 7.076 0.002 12.217", "Si 3.933 4.447 12.217", "Si 0.003 0.003 12.216", "Si 6.290 4.448 12.218", "Si 3.933 1.113 14.140", "Si 10.220 5.558 14.140", "Si 6.290 7.781 14.140", "Si 9.433 3.337 14.141", "Si 3.933 7.781 14.137", "Si 7.076 3.336 14.140", "Si 6.290 1.114 14.141", "Si 3.147 5.559 14.140", "Si 0.003 0.003 16.058", "Si 6.290 4.447 16.063", "Si 7.077 6.669 16.063", "Si 0.790 2.224 16.064", "Si 7.076 0.001 16.063", "Si 3.933 4.446 16.063", "Si 3.147 2.225 16.062", "Si 9.434 6.670 16.062", "Si 3.934 7.779 17.976", "Si 7.077 3.334 17.984", "Si 6.291 7.781 17.986", "Si 9.434 3.337 17.987", "Si 6.289 1.113 17.987", "Si 3.147 5.558 17.986", "Si 3.933 1.112 17.984", "Si 10.220 5.558 17.984", "Si 3.146 2.224 19.908", "Si 9.434 6.669 19.907", "Si 7.077 6.667 19.909", "Si 0.790 2.223 19.910", "Si 7.076 0.000 19.910", "Si 3.934 4.445 19.909", "Si 0.002 0.003 19.891", "Si 6.290 4.447 19.904", "Si 3.934 1.106 21.826", "Si 10.224 5.554 21.826", "Si 6.290 7.778 21.833", "Si 9.429 3.336 21.834", "Si 3.933 7.779 21.806", "Si 7.074 3.337 21.827", "Si 6.290 1.116 21.833", "Si 3.148 5.557 21.833", "Si -0.004 0.009 23.716", "Si 6.291 4.442 23.754", "Si 7.086 6.662 23.753", "Si 0.791 2.228 23.759", "Si 7.070 0.001 23.758", "Si 3.933 4.434 23.753", "Si 3.139 2.222 23.737", "Si 9.436 6.675 23.737", "Si 3.996 7.687 25.531", "Si 7.081 3.325 25.667", "Si 6.333 7.781 25.685", "Si 9.433 3.366 25.670", "Si 6.258 1.122 25.670", "Si 3.129 5.515 25.686", "Si 3.908 1.130 25.670", "Si 10.208 5.585 25.670", "Si 3.184 2.220 27.634", "Si 9.421 6.630 27.634", "Si 7.078 6.699 27.642", "Si 0.852 2.418 27.645", "Si 6.869 0.003 27.643", "Si 3.902 4.451 27.642", "Sb -0.006 0.012 27.614", "Ge 6.278 4.462 27.605", "Si 3.925 1.109 29.582", "Si 10.221 5.562 29.583", "Si 6.360 7.767 29.613", "Si 9.452 3.351 29.631", "Ge 3.993 7.690 29.765", "Ge 7.072 3.338 29.610", "Si 6.266 1.098 29.630", "Si 3.133 5.483 29.613", "Si -0.012 0.020 31.619", "Si 6.286 4.449 31.575", "Si 7.057 6.665 31.571", "Si 0.761 2.232 31.567", "Si 7.075 0.029 31.566", "Si 3.940 4.460 31.571", "Ge 3.136 2.224 31.541", "Ge 9.433 6.678 31.541", "Si 3.941 7.766 33.510", "Si 7.082 3.325 33.487", "Si 6.287 7.750 33.515", "Si 9.426 3.309 33.516", "Si 6.316 1.109 33.516", "Si 3.175 5.548 33.515", "Ge 3.938 1.098 33.535", "Ge 10.229 5.547 33.535", "Si 3.141 2.230 35.481", "Si 9.428 6.676 35.481", "Si 7.083 6.692 35.463", "Si 0.795 2.248 35.463", "Si 7.049 0.003 35.463", "Si 3.907 4.447 35.464", "Ge -0.003 0.008 35.451", "Ge 6.285 4.451 35.438", "Si 3.939 1.102 37.390", "Si 10.226 5.547 37.390", "Si 6.317 7.774 37.412", "Si 9.460 3.330 37.411", "Ge 3.940 7.769 37.440", "Ge 7.082 3.325 37.432", "Si 6.285 1.085 37.411", "Si 3.143 5.530 37.412", "Si -0.002 0.008 39.384", "Si 6.285 4.453 39.379", "Si 7.051 6.671 39.360", "Si 0.764 2.226 39.360", "Si 7.081 0.025 39.360", "Si 3.938 4.470 39.360", "Ge 3.142 2.229 39.338", "Ge 9.429 6.675 39.338", "Si 3.939 7.771 41.291", "Si 7.083 3.325 41.288", "Si 6.286 7.753 41.309", "Si 9.429 3.308 41.308", "Si 6.316 1.107 41.308", "Si 3.173 5.552 41.309", "Ge 3.939 1.103 41.332", "Ge 10.226 5.549 41.332", "Si 3.141 2.231 43.279", "Si 9.428 6.677 43.279", "Si 7.082 6.694 43.257", "Si 0.795 2.248 43.257", "Si 7.051 0.004 43.257", "Si 3.908 4.449 43.257", "Ge -0.001 0.008 43.238", "Ge 6.286 4.453 43.236", "Si 3.939 1.104 45.189", "Si 10.225 5.550 45.189", "Si 6.317 7.776 45.205", "Si 9.460 3.331 45.205", "Ge 3.939 7.772 45.231", "Ge 7.082 3.326 45.230", "Si 6.285 1.086 45.205", "Si 3.142 5.531 45.205", "Si -0.003 0.010 47.176", "Si 6.284 4.456 47.175", "Si 7.051 6.673 47.154", "Si 0.764 2.228 47.153", "Si 7.081 0.027 47.153", "Si 3.938 4.472 47.154", "Ge 3.143 2.230 47.140", "Ge 9.429 6.676 47.140", "Si 3.937 7.775 49.087", "Si 7.080 3.330 49.087", "Si 6.284 7.754 49.101", "Si 9.427 3.309 49.101", "Si 6.318 1.110 49.101", "Si 3.174 5.556 49.101", "Ge 3.940 1.103 49.134", "Ge 10.226 5.548 49.134", "Si 3.139 2.235 51.079", "Si 9.426 6.681 51.079", "Si 7.081 6.696 51.048", "Si 0.794 2.251 51.048", "Si 7.050 0.006 51.048", "Si 3.906 4.452 51.048", "Ge 0.001 0.006 51.042", "Ge 6.288 4.451 51.042", "Si 3.926 1.122 53.006", "Si 10.213 5.568 53.006", "Si 6.328 7.783 52.996", "Si 9.471 3.338 52.996", "Ge 3.947 7.761 53.033", "Ge 7.090 3.316 53.033", "Si 6.276 1.079 52.996", "Si 3.133 5.524 52.996"]}, "run_times": ["r²SCAN relaxation in our DFT code, 29 runs (224 atoms): 134 to 718 s each on 16 vCPUs (AMD EPYC).", "search of the dopant's sites with the learned potential PET-MAD (224 atoms): 701 s on 16 vCPUs (AMD EPYC).", "r²SCAN single point in our DFT code, 20 runs (2 to 224 atoms): 4 to 409 s each on 16 vCPUs (AMD EPYC).", "r²SCAN single point in our DFT code, 13 runs (224 to 448 atoms): 268 to 694 s each on 32 vCPUs (AMD EPYC).", "HSE06 single point in our DFT code, 5 runs (224 atoms): 192 to 561 s each on 60 vCPUs (AMD EPYC, Intel Xeon).", "HSE06 single point in our DFT code, 2 runs (2 to 8 atoms): 7 to 12 s each on 16 vCPUs (AMD EPYC).", "HSE06 single point in our DFT code, 5 runs (224 atoms): 109 to 125 s each on 32 vCPUs (AMD EPYC).", "r²SCAN relaxation in our DFT code, 4 runs (448 atoms): 118 to 283 s each on 32 vCPUs (AMD EPYC).", "r²SCAN band edges of a bulk crystal in our DFT code, 4 runs (2 to 8 atoms): 4 to 16 s each on 16 vCPUs (AMD EPYC).", "HSE06 band edges of a bulk crystal in our DFT code, 2 runs (2 to 8 atoms): 6 to 18 s each on 16 vCPUs (AMD EPYC)."]}